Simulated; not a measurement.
{"formula": "In2HfI4Cl2", "space_group": "C2/m", "property": "one free layer's structure and bands, and the energy to peel it off the crystal", "method": {"name": "r²SCAN+rVV10, with HSE06 for the gap that is marked so", "program": "dft", "known_error": "In our tests its exfoliation energies lay within the wide scatter of measurements for three crystals and 35% under the one measurement for a fourth, the gaps of 11 monolayers were on average a fifth narrower than tunnelling spectra give on a substrate (which itself narrows them), and the ionisation energies of three dichalcogenides were within 0.15 eV of the usual values on a substrate, so that with the narrow gaps their affinities came out 0.4 to 0.6 eV too large, while wide-gap BN's ionisation energy was 1.5 eV too small. Those tests were all without HSE06."}, "notes": ["Here k is in the reciprocal vectors of the layer's cell.", "The layer's other figures leave out spin–orbit coupling.", "The layer was relaxed with about 14 Å of vacuum between its images, keeping its symmetry, and wasn't tested for distortions or unstable vibrations. Its cell is converged to about 0.3% by its stress, with any steps made between relaxations in fixed cells.", "The space group and the ground state are the bulk crystal's, as are the sizes of the errors in the later notes, though their warnings about the method hold for the layer too.", "The remaining notes are on the crystal's structure and ground state.", "The gap of a halide in r²SCAN+rVV10 is typically 25 to 35% too narrow, by our tests."], "caution": "Some of these results are doubtful; see the notes after them.", "structure": {"free_layer": {"layer_group_in_its_standard_setting": "c2/m11", "cell": {"a": 7.508, "b": 7.508, "gamma": 113.99}, "columns": ["element", "x", "y", "height_Å"], "atoms": [["In", 0.1694, 0.8306, -0.764], ["In", 0.8306, 0.1694, 0.764], ["Hf", 0.5, 0.5, 0.0], ["I", 0.1614, 0.3472, -1.66], ["I", 0.6528, 0.8386, -1.66], ["I", 0.3472, 0.1614, 1.66], ["I", 0.8386, 0.6528, 1.66], ["Cl", 0.6574, 0.3426, -1.383], ["Cl", 0.3426, 0.6574, 1.383]], "relaxed_in": "r²SCAN+rVV10"}, "bulk_crystal": {"cell": {"a": 12.49, "b": 8.017, "c": 6.284, "beta": 96.54}, "sites": [["In", "4i", 0.3305, 0, 0.771], ["Hf", "2a", 0, 0, 0], ["I", "8j", 0.108, 0.2532, 0.7845], ["Cl", "4i", 0.145, 0, 0.2849]], "relaxed_in": "r²SCAN+rVV10", "starting_structure": "a calculated one from the Alexandria database"}}, "values": {"exfoliation_energy_meV_per_Å2": 13.5, "exfoliation_energy_meV_per_atom": 75, "exfoliation_energy_from_a_better_stacking_meV_per_Å2": 14.0, "layer_band_gap_eV": 2.17, "layer_gap_is_direct": false, "layer_least_direct_gap_eV": 2.35, "layer_valence_top_at": "k = (0.5, −0.5)", "layer_conduction_bottom_at": "Γ", "layer_band_gap_hse06_eV": 2.67, "layer_band_gap_with_spin_orbit_eV": 2.08, "layer_ionisation_energy_eV": 6.17, "layer_electron_affinity_eV": 4.0, "layer_magnetic_order": "none", "layer_thickness_between_outermost_nuclei_Å": 3.32, "layer_strain_when_freed_percent": {"least": 0.8, "greatest": 2.0}, "layer_spacing_in_the_crystal_Å": 6.24, "shortest_contact_between_layers_Å": 3.62}, "ground_state": {"method": "r²SCAN+rVV10", "program": "dft", "energy_above_hull_meV_per_atom": 28, "magnetic_order": "none"}, "notes_on_the_results": {"notes": ["The layer changes its shape when it's freed, with atoms moving by up to 0.7 Å.", "By an estimate from runs of rigid layers, the crystal would gain 0.5 meV/Å² by sliding its layers to another stacking.", "Where the edges lie is less sure than the gap, since other valleys may come close.", "In HSE06, by the DFT code, at the same positions and without spin–orbit coupling, the layer's gap is 2.67 eV, indirect by 0.16 eV. The crystal's gap in HSE06 is 2.61 eV.", "In the DFT code's r²SCAN+rVV10, the layer's gap is 2.08 eV with spin–orbit coupling and 2.17 eV without.", "The shortest contact between the crystal's layers is In–Cl, which may be partly a chemical bond, unlike those in the van der Waals crystals of our tests.", "The remaining notes are on the crystal's structure and ground state.", "The crystal's relaxation moved far from the starting structure."]}, "run_times": {"this_property": ["r²SCAN+rVV10 single point, 10 runs (9 atoms): from 15 s (45 k-points) to 24 s (9 k-points, cell with vacuum) on 4 vCPUs (Intel Xeon), summing to 3.1 min.", "r²SCAN+rVV10 relaxation in a fixed cell, 5 runs (9 atoms, 9 k-points, cell with vacuum): from 22 s (5 steps) to 73 s (10 steps) on 4 vCPUs (Intel Xeon), summing to 3.7 min.", "r²SCAN+rVV10 single point with band energies, 4 runs (9 atoms, 9 k-points, cell with vacuum): from 14 s to 32 s (both of those: bands at 59 k-points) on 16 vCPUs, summing to 86 s.", "r²SCAN+rVV10 single point with band energies, 2 runs (9 atoms, 9 k-points, bands at 15 k-points, cell with vacuum): 38 to 40 s each on 4 vCPUs (Intel Xeon).", "HSE06 single point with band energies (9 atoms, 9 k-points, bands at 2 k-points, cell with vacuum): 24 s on 32 vCPUs (Intel Xeon).", "HSE06 single point with band energies (9 atoms, 36 k-points, bands at 4 k-points): 29 s on 16 vCPUs (Intel Xeon).", "r²SCAN+rVV10+SOC single point with band energies (9 atoms, 9 k-points, bands at 11 k-points, cell with vacuum): 28 s on 16 vCPUs (Intel Xeon).", "Together these used 83 vCPU-minutes."]}}